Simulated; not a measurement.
{"formula": "Y2BC2", "space_group": "I4/mmm", "property": "relaxed structure and formation energy", "method": {"name": "r²SCAN", "program": "dft", "known_error": "On alloys and other crystals with few anions or none in our tests, it missed measured formation enthalpies by 0.05 eV per atom and volumes by 1.5% on average. Its competing phases and elements may have used any of our builds. Put on one zero, their energies agreed within 0.13 meV per atom in nine of ten, but about one magnetic run in fifty ended in another state."}, "notes": ["A learned potential took the relaxation's first steps, and DFT finished it. No distortion of lower symmetry was looked for, except any that an order of spins or orbitals brings, so the crystal may be unstable against one.", "The hull is built from a list of measured and predicted phases of these elements, in the same method. Most of those were relaxed by a learned potential and then loosely by DFT, which in a few left the potential's cell as it was.", "In our tests the cohesive energies of 22 transition metals missed by 0.4 eV per atom on average, and a compound carries its elements' errors in proportion.", "The states at the Fermi level are averaged over about 0.1 eV.", "The formation energy is relative to hcp Y (ferromagnetic in r²SCAN, unlike the real metal; the moments lower that metal by about 40 meV per Y atom), α-rhombohedral B and graphite.", "Our list of phases has no other structure of this formula, so none was compared."], "structure": {"cell": {"a": 3.619, "c": 11.04}, "sites": [["Y", "4e", 0, 0, 0.3512], ["B", "2a", 0, 0, 0], ["C", "4e", 0, 0, 0.1348]], "relaxed_in": "r²SCAN", "before_relaxation": {"source": "a calculated one, made by putting other elements into a structure from the Materials Project or the Crystallography Open Database and relaxing it with the learned potential PET-OMat", "space_group": "I4/mmm", "cell": {"a": 3.622, "c": 11.032}, "sites": [["Y", "4e", 0, 0, 0.3516], ["B", "2a", 0, 0, 0], ["C", "4e", 0, 0, 0.1354]]}}, "values": {"formation_energy_eV_per_atom": -0.593, "energy_above_hull_meV_per_atom": 1, "cohesive_energy_eV_per_atom": 6.52, "band_gap_eV": 0.0, "states_at_fermi_level_per_eV_per_atom": 0.47, "unenhanced_sommerfeld_coefficient_mJ_per_K2_per_mol_of_atoms": 1.1, "density_g_per_cm3": 4.88, "volume_Å3_per_atom": 14.46, "magnetic_order": "none", "dimensions_of_bonding": 3, "is_polar": false, "nearest_neighbours_Å": {"B–C": 1.49, "Y–C": 2.39}, "neighbours": {"Y": "5 C (1 at 2.39 and 4 at 2.56 Å), 4 B at 3.04 Å and 9 Y (1 at 3.29, 4 at 3.40 and 4 at 3.62 Å)", "B": "2 C at 1.49 Å (180° apart)", "C": "1 B at 1.49 Å and 5 Y (1 at 2.39 and 4 at 2.56 Å)"}, "lowest_mixture_of_other_formulas": [{"formula": "Y3BC3", "space_group": "Cmcm", "share_of_atoms": 0.56, "formation_energy_eV_per_atom": -0.583, "structure_is_by_analogy": true}, {"formula": "Y4B3C4", "space_group": "P-1", "share_of_atoms": 0.44, "formation_energy_eV_per_atom": -0.607, "structure_is_by_analogy": true}], "energy_above_that_mixture_meV_per_atom": 1}, "notes_on_the_results": {"notes": ["Through its 5 C, Y shares edges with 8 Y, and corners with 4 Y (Y–C–Y 173°). That count leaves out B.", "The relaxed crystal is itself among the listed phases, one built by analogy with a form of Sc₂BC₂.", "No lower state came from starting with parallel or opposed spins. The first, coarse run had moments, which died in the relaxation."]}, "run_times": {"relaxation_and_ground_state": ["The learned potential PET-MAD, first guess at the structure, which DFT may not use (5 atoms): 15 s on 4 vCPUs (AMD EPYC).", "r²SCAN single point, 11 runs: from 5 s (5 atoms, 512 k-points, spin-polarised, light settings) to 15 s (10 atoms, 256 k-points, spin-polarised, light settings) on 4 vCPUs (AMD EPYC), summing to 1.7 min.", "r²SCAN relaxation, 2 runs (5 atoms): 15 s (512 k-points, spin-polarised, 5 steps) and 17 s (1,200 k-points, 4 steps) on 4 vCPUs (AMD EPYC).", "r²SCAN single point with band energies (5 atoms, 800 k-points, bands at 283 k-points): 13 s on 4 vCPUs (AMD EPYC).", "Together these used 11 vCPU-minutes."]}}